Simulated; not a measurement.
{"formula": "HgGa2S4", "space_group": "I-4", "property": "an insulator's gap by self-consistent GW, with excitons in the screening", "method": {"name": "QSGW with the vertex, starting from the crystal as relaxed in r²SCAN", "program": "VASP 6.6.1; our DFT code", "as_run": ["QSGW with the vertex, by VASP on top of our DFT code's G₀W₀, on the structure that r²SCAN relaxed in our DFT code, without spin–orbit coupling or phonons. Starting from HSE06, the levels and orbitals are iterated in both G and the screening, first plainly and then with the attraction between electrons and holes in the screening."], "by_quantity": ["band gap, least direct gap: QSGW with the vertex"], "in_general": "Quasiparticle self-consistent GW, with a vertex that adds the attraction between electrons and holes to its screening, and so removes most of plain QSGW's excess. A like method missed measured gaps by 0.3 eV on average over 101 crystals (Großmann and colleagues, 2025). Spin–orbit coupling and phonons, which both narrow gaps, are left out. Our DFT code calculates the first step and VASP the further cycles. Our own scripts extrapolate the first step in plane waves and k-points, add the cycles' change, corrected for their coarse mesh, and interpolate onto denser bands.", "caveats": ["The vertex's step is from 8 k-points, with 31 filled bands and 40 empty ones. The numerical error is about ±0.16 eV, its largest part from the vertex's bands and cycles."]}, "notes": ["QSGW with the vertex, by VASP on top of our DFT code's G₀W₀, on the structure that r²SCAN relaxed in our DFT code, without spin–orbit coupling or phonons. Starting from HSE06, the levels and orbitals are iterated in both G and the screening, first plainly and then with the attraction between electrons and holes in the screening.", "The attraction between electrons and holes makes the electrons screen more strongly, and that is what narrows the gap."], "values": {"band_gap_by_QSGW_with_the_vertex_in_eV": 3.12, "least_direct_gap_by_QSGW_with_the_vertex_in_eV": 3.12}, "structure": {"cell": {"a": 5.588, "c": 10.26}, "sites": [["Hg", "2a", 0, 0, 0], ["Ga", "2b", 0, 0, 0.5], ["Ga", "2c", 0, 0.5, 0.25], ["S", "8g", 0.2306, 0.2269, 0.6365]], "relaxed_in": "r²SCAN", "starting_structure": "a measured one from the Crystallography Open Database"}, "notes_on_the_results": {"notes": ["Band gap by QSGW with the vertex: 3.12 eV, direct, at Γ. Other k-points, in another valley or along a flat band, lie so near an edge in energy that whether the gap is direct is too close to tell. Taken at face value, the valence band is 0.04 eV lower at a point near k = (0.17, 0, 0.33) than at Γ. Here k is in the reciprocal axes of the conventional cell.", "Between the two edge states HSE06 gives a gap of 2.66 eV, one step of GW from it gives 3.21, QSGW gives 3.44 and QSGW with the vertex gives 3.12.", "Spin–orbit coupling changes r²SCAN's gap by under 0.02 eV, which isn't included."], "on_the_method": {"uncertainty_of_the_calculation": {"band gap": "0.16 eV"}}}, "run_times": {"this_calculation": ["Our DFT code, G₀W₀@HSE06 quasiparticle energies with their ground state, 2 runs (7 atoms, 399 bands, 100 eV screening cutoff): 41 s (16 k-points) and 53 s (32 k-points) on 4 vCPUs (AMD EPYC).", "Our DFT code, G₀W₀@r²SCAN quasiparticle energies with their ground state, 4 runs (7 atoms, 4 k-points): from 8 s (399 bands, 100 eV screening cutoff) to 39 s (1,568 bands, 260 eV screening cutoff) on 4 vCPUs (AMD EPYC), summing to 81 s.", "Our DFT code, r²SCAN single point with band energies (7 atoms, 4×4×4 k-mesh, bands at 4 k-points): 4 s on 4 vCPUs (AMD EPYC).", "Our DFT code, r²SCAN+SOC single point with band energies (7 atoms, 4×4×4 k-mesh, with a search for the band edges over many further k-points): 8 s on 16 vCPUs (AMD EPYC)."]}}